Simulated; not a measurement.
{"formula": "Cs2CO3", "space_group": "P2_1/c", "property": "relaxed structure and ground state", "method": {"name": "MS2", "program": "VASP 6.6.1", "in_general": "The crystal is relaxed with density functional theory in VASP, a plane-wave PAW code, using MS2, a meta-GGA functional, with spin. DFT starts from a learned potential's guess (PET-MAD or PET-OMat) where that lies near the starting structure, and from the starting structure too where the guess goes far. A few collinear magnetic orders are tried wherever a moment survives, and the relaxation keeps the starting symmetry unless such an order lowers it. All this is at 0 K, for perfectly ordered crystals, without zero-point energy, spin–orbit coupling, a Hubbard U or long-range dispersion forces. VASP gives the energies, forces and stresses, and our own optimiser moves the atoms and the cell, with the stress corrected for the finite cutoff. In our tests, runs on one structure settled in states up to 0.17 eV per atom apart, and volumes were up to 8% too small."}, "values": {"volume_Å3_per_atom": 21.51, "density_g_per_cm3": 4.19, "formation_energy_eV_per_atom": -1.769, "band_gap_eV": 3.74, "least_direct_gap_eV": 3.74, "magnetic_order": "none"}, "structure": {"cell": {"a": 6.161, "b": 10.307, "c": 8.178, "beta": 96.15}, "sites": [["Cs", "4e", 0.2405, 0.2104, 0.4813], ["Cs", "4e", 0.2571, 0.585, 0.3309], ["C", "4e", 0.2534, 0.5786, 0.7347], ["O", "4e", 0.092, 0.6256, 0.8043], ["O", "4e", 0.2445, 0.0395, 0.1794], ["O", "4e", 0.4238, 0.6489, 0.7174]], "relaxed_in": "MS2", "starting_structure": "a calculated one from the Materials Project", "before_relaxation": {"space_group": "P2_1/c", "cell": {"a": 6.166, "b": 10.399, "c": 7.989, "beta": 97.02}, "sites": [["Cs", "4e", 0.2385, 0.2163, 0.4773], ["Cs", "4e", 0.2582, 0.5834, 0.3183], ["C", "4e", 0.2542, 0.5803, 0.7367], ["O", "4e", 0.0982, 0.6262, 0.8141], ["O", "4e", 0.2415, 0.0364, 0.1774], ["O", "4e", 0.4234, 0.6504, 0.7154]]}}, "notes_on_the_results": {"notes": ["Relaxed Cs₂CO₃: space group P2_1/c, 24 atoms in the primitive cell, 21.51 Å³ per atom, 4.19 g/cm³", "Neighbours: Cs1 has 6 O at 2.97 to 3.39 Å [CsO₆ octahedron, uneven bonds, angles 77 to 118°; 1 more O at 3.83 Å]. Cs2 has 8 O at 3.11 to 3.28 Å and 1 C at 3.31 Å [3 more C at 3.55 to 3.56 Å]. C has 3 O (1 at 1.29 and 2 at 1.30 Å) and 1 Cs at 3.31 Å. O1 has 1 C at 1.29 Å and 4 Cs at 2.97 to 3.39 Å. O2 has 1 C at 1.30 Å and 5 Cs (2 at 3.04, 2 at 3.12 and 1 at 3.13 Å). O3 has 1 C at 1.30 Å and 5 Cs at 3.11 to 3.28 Å. The shortest Cs–Cs distance is 3.92 Å.", "DFT ends in this structure both from the starting structure and from a learned potential's guess.", "Formation energy: −1.769 eV per atom, from bcc Cs (space group Im-3m), graphite (space group P6_3/mmc) and O₂ molecules.", "Magnetism: no moments survive from a start with parallel spins.", "Band gap (MS2): 3.74 eV, direct, at Γ."]}, "run_times": {"this_calculation": ["The learned potential PET-MAD, first guess at the structure, which DFT may not use (24 atoms): 13 s on 4 vCPUs (Intel Xeon).", "VASP, MS2 single point, 2 runs (24 atoms, 12 k-points, spin-polarised, light settings): 11 min each on 4 vCPUs (AMD EPYC).", "VASP, MS2 single point (24 atoms, 40 k-points): 7.1 min on 16 vCPUs (AMD EPYC).", "The learned potential PET-OMat, finite-difference Hessian to precondition DFT's relaxation, 2 runs (24 atoms): 9 s each on 4 vCPUs (Intel Xeon).", "VASP, MS2 relaxation, 2 runs (24 atoms): 12 min (8 k-points, 5 steps) and 31 min (12 k-points, 16 steps) on 16 vCPUs (AMD EPYC).", "VASP, MS2 single point with band energies (24 atoms, 24 k-points, bands at 81 k-points): 16 min on 16 vCPUs (Intel Xeon).", "Together these used 19 vCPU-hours."]}}